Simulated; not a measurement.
{"formula": "IrPdAl4", "space_group": "C2/m", "property": "relaxed structure and formation energy", "method": {"name": "r²SCAN", "program": "dft", "known_error": "On alloys and other crystals with few anions or none in our tests, it missed measured formation enthalpies by 0.05 eV per atom and volumes by 1.5% on average. Its competing phases and elements may have used any of our builds. Put on one zero, their energies agreed within 0.13 meV per atom in nine of ten, but about one magnetic run in fifty ended in another state."}, "notes": ["A learned potential took the relaxation's first steps, and DFT finished it. No distortion of lower symmetry was looked for, except any that an order of spins or orbitals brings, so the crystal may be unstable against one.", "The values with spin–orbit coupling rest on a further run, with no atom moved. All the others leave it out.", "The hull is built from a list of measured and predicted phases of these elements, in the same method. Most of those were relaxed by a learned potential and then loosely by DFT, which in a few left the potential's cell as it was.", "In our tests the cohesive energies of 22 transition metals missed by 0.4 eV per atom on average, and a compound carries its elements' errors in proportion.", "The states at the Fermi level are averaged over about 0.1 eV.", "A label such as Al1 counts that element's sites, in the structure's order.", "The formation energy is relative to fcc Ir, fcc Pd (ferromagnetic in r²SCAN, unlike the real metal; the moments lower that metal by about 10 meV per Pd atom) and fcc Al.", "Our list of phases has no other structure of this formula, so none was compared."], "structure": {"cell": {"a": 8.825, "b": 2.956, "c": 7.224, "beta": 114.11}, "sites": [["Ir", "2a", 0, 0, 0], ["Pd", "2c", 0, 0, 0.5], ["Al", "4i", 0.3367, 0, 0.6726], ["Al", "4i", 0.3383, 0, 0.1649]], "relaxed_in": "r²SCAN", "before_relaxation": {"source": "a calculated one from the Alexandria database", "space_group": "C2/m", "cell": {"a": 8.87, "b": 2.99, "c": 7.269, "beta": 114.11}, "sites": [["Ir", "2a", 0, 0, 0], ["Pd", "2c", 0, 0, 0.5], ["Al", "4i", 0.3369, 0, 0.6724], ["Al", "4i", 0.338, 0, 0.1649]]}}, "values": {"formation_energy_eV_per_atom": -0.707, "energy_above_hull_meV_per_atom": 103, "cohesive_energy_eV_per_atom": 4.97, "band_gap_eV": 0.0, "states_at_fermi_level_per_eV_per_atom": 0.19, "unenhanced_sommerfeld_coefficient_mJ_per_K2_per_mol_of_atoms": 0.45, "density_g_per_cm3": 7.85, "volume_Å3_per_atom": 14.33, "magnetic_order": "none", "formation_energy_with_spin_orbit_eV_per_atom": -0.697, "band_gap_with_spin_orbit_eV": 0.0, "states_at_fermi_level_with_spin_orbit_per_eV_per_atom": 0.19, "dimensions_of_bonding": 3, "is_polar": false, "nearest_neighbours_Å": {"Al–Al": 2.62, "Ir–Al": 2.65, "Pd–Al": 2.69}, "neighbours": {"Ir": "10 Al (4 at 2.65, 4 at 2.66 and 2 at 2.73 Å) and 2 Ir at 2.96 Å [cuboctahedron]", "Pd": "10 Al (4 at 2.69, 4 at 2.70 and 2 at 2.71 Å) and 2 Pd at 2.96 Å [cuboctahedron]", "Al1": "7 Al at 2.62 to 2.96 Å, 2 Ir at 2.66 Å and 3 Pd (2 at 2.70 and 1 at 2.71 Å) [cuboctahedron]", "Al2": "7 Al at 2.62 to 2.96 Å, 3 Ir (2 at 2.65 and 1 at 2.73 Å) and 2 Pd at 2.69 Å [cuboctahedron]"}, "shortest_distances_of_other_pairs_Å": {"Ir–Pd": 3.61}, "lowest_mixture_of_other_formulas": [{"formula": "Ir2Al5", "space_group": "P6_3/mmc", "share_of_atoms": 0.583, "formation_energy_eV_per_atom": -0.814, "structure_is_by_analogy": true}, {"formula": "Pd2Al3", "space_group": "P-3m1", "share_of_atoms": 0.417, "formation_energy_eV_per_atom": -0.804, "structure_is_from": "the Materials Project"}], "energy_above_that_mixture_meV_per_atom": 103}, "notes_on_the_results": {"notes": ["No lower state came from starting with parallel spins."]}, "run_times": {"relaxation_and_ground_state": ["The learned potential PET-MAD, first guess at the structure, which DFT may not use (6 atoms): 11 s on 4 vCPUs (AMD EPYC).", "r²SCAN single point, 5 runs (6 atoms): from 9 s (400 k-points, light settings) to 21 s (400 k-points, spin-polarised, light settings) on 4 vCPUs (Intel Xeon), summing to 80 s.", "r²SCAN relaxation (6 atoms, 540 k-points, 5 steps): 12 s on 16 vCPUs (Intel Xeon).", "r²SCAN single point with band energies (6 atoms, 588 k-points, bands at 614 k-points): 10 s on 16 vCPUs (Intel Xeon).", "r²SCAN single point with density of states (6 atoms, 240 k-points, 1,920-point k-mesh for the density of states): 12 s on 16 vCPUs (Intel Xeon).", "r²SCAN+SOC single point with density of states (6 atoms, 240 k-points, 1,920-point k-mesh for the density of states): 24 s on 16 vCPUs (Intel Xeon).", "Together these used 22 vCPU-minutes."]}}